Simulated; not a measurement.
{"formula": "KMo5O13", "space_group": "P2_1", "property": "phonon spectrum", "method": {"name": "harmonic phonons by finite displacements in r²SCAN+U", "program": "The DFT code for the forces and phonopy 4.13 for the interpolation, with our own scripts for the force constants and sums", "known_error": "In our tests of r²SCAN on magnetic insulators, mostly with a U, the highest optical frequency at Γ, without any longitudinal shift, was typically 1% from the measured one and at worst 35% (17 crystals), and the entropy, which lacks the spins' part, up to 22% too low (4)."}, "notes": ["The force constants are from frozen waves at 8 distinct wavevectors, on a superlattice that is at least 11 Å across.", "The LO–TO splitting is from Born charges and ε∞ found by perturbation theory with PBEsol+U, on the crystal as relaxed in PBEsol+U, with a U of 4.38 eV on Mo, so the longitudinal modes and the highest frequency are less sure than the rest.", "The sums over the modes are given whether or not the crystal survives to each temperature, and leave out anharmonicity, thermal expansion and the spins' part.", "An instability between the calculated wavevectors could be missed, as could a weak one to a uniform strain.", "The Debye temperature is that of a Debye spectrum with the same mean frequency, and can lie far from the usual one, which rests on the sound waves.", "The dispersion's lines are in the reciprocal axes of the conventional cell, and run from Γ up to the wave that doubles the primitive cell. A point with * is interpolated, which is least sure for the lowest branches, and can make a real mode imaginary. At ζ = 0 the longitudinal modes have their shift for that direction. Only the lowest and the highest modes are listed, and … stands for the rest.", "Wavevectors q are in the reciprocal axes of the conventional cell.", "The remaining notes are on the crystal's structure and ground state.", "The gap in r²SCAN+U may be too narrow, but a U on Mo or W can also open a gap in a crystal that is really a metal.", "r²SCAN+U can choose the wrong magnetic order, or give one to a crystal that really has none.", "With a U, an order of the d orbitals can distort a crystal far more than it really does."], "caution": "Some of these results are doubtful; see the notes after them.", "values": {"has_imaginary_modes": false, "highest_frequency_cm-1": 860, "optical_frequencies_at_gamma_cm-1": [41, 43, 64, 71, 82, 95, 95, 99, 101, 106, 109, 116, 119, 123, 127, 134, 140, 144, 146, 153, 156, 159, 166, 181, 185, 193, 194, 198, 199, 204, 213, 228, 233, 236, 239, 244, 246, 253, 253, 260, 260, 264, 275, 278, 286, 289, 294, 298, 303, 309, 318, 323, 325, 335, 342, 351, 355, 357, 373, 374, 375, 380, 381, 398, 399, 399, 406, 413, 417, 420, 426, 429, 431, 440, 442, 450, 450, 461, 471, 476, 481, 486, 486, 505, 506, 529, 530, 548, 548, 561, 565, 572, 573, 588, 591, 608, 626, 633, 635, 650, 687, 689, 698, 727, 751, 756, 775, 789, 796, 819, 860], "frequencies_at_zone_boundary_cm-1": {"q = (0, 1/2, 0)": [27, 27, 29, 29, 58, 58, 68, 68, 95, 95, 96, 96, 111, 111, 116, 116, 122, 122, 140, 140, 146, 146, 156, 156, 175, 175, 185, 185, 193, 193, 199, 199, 207, 207, 230, 230, 238, 238, 245, 245, 256, 256, 257, 257, 274, 274, 280, 280, 292, 292, 302, 302, 314, 314, 325, 325, 339, 339, 353, 353, 368, 368, 377, 377, 382, 382, 399, 399, 410, 410, 415, 415, 427, 427, 431, 431, 441, 441, 450, 450, 468, 468, 479, 479, 486, 486, 506, 506, 529, 529, 549, 549, 566, 566, 572, 572, 590, 590, 623, 623, 636, 636, 688, 688, 695, 695, 753, 753, 775, 775, 795, 795, 860, 860], "q = (1/2, 0, 0)": [55, 64, 74, 74, 82, 82, 93, 98, 100, 103, 113, 123, 127, 135, 137, 139, 144, 153, 156, 157, 165, 168, 170, 177, 183, 187, 194, 195, 197, 204, 205, 216, 217, 220, 223, 227, 233, 235, 241, 248, 249, 253, 264, 267, 268, 270, 281, 283, 299, 301, 306, 310, 311, 317, 324, 325, 333, 336, 341, 347, 358, 364, 368, 370, 380, 382, 385, 387, 394, 400, 410, 411, 412, 418, 427, 428, 433, 440, 447, 447, 459, 460, 480, 482, 489, 490, 509, 511, 536, 539, 572, 575, 581, 582, 589, 590, 600, 602, 635, 636, 659, 661, 681, 687, 706, 715, 725, 732, 739, 753, 780, 784, 810, 810], "q = (1/2, 0, 1/2)": [55, 64, 73, 75, 77, 81, 96, 99, 104, 106, 108, 117, 127, 129, 137, 139, 143, 144, 152, 155, 164, 170, 176, 182, 185, 191, 194, 198, 199, 202, 205, 212, 215, 219, 225, 234, 238, 239, 249, 251, 252, 257, 262, 264, 266, 267, 272, 274, 276, 292, 301, 309, 317, 320, 323, 328, 333, 334, 354, 355, 366, 371, 384, 384, 390, 391, 396, 402, 405, 405, 413, 417, 423, 424, 427, 429, 433, 436, 446, 452, 453, 455, 473, 474, 481, 488, 517, 522, 523, 526, 536, 537, 563, 565, 578, 579, 599, 600, 624, 625, 630, 642, 667, 671, 701, 704, 717, 727, 755, 759, 774, 786, 818, 818], "q = (1/2, 1/2, 0)": [58, 58, 74, 74, 83, 83, 93, 93, 101, 101, 125, 125, 131, 131, 139, 139, 145, 145, 154, 154, 164, 164, 175, 175, 187, 187, 193, 193, 198, 198, 216, 216, 218, 218, 224, 224, 234, 234, 242, 242, 256, 256, 263, 263, 270, 270, 281, 281, 304, 304, 307, 307, 314, 314, 324, 324, 332, 332, 345, 345, 362, 362, 369, 369, 382, 382, 385, 385, 399, 399, 408, 408, 416, 416, 427, 427, 440, 440, 445, 445, 460, 460, 481, 481, 489, 489, 510, 510, 537, 537, 573, 573, 581, 581, 589, 589, 601, 601, 636, 636, 660, 660, 684, 684, 710, 710, 727, 727, 747, 747, 782, 782, 810, 810], "q = (1/2, 1/2, 1/2)": [58, 58, 77, 77, 79, 79, 98, 98, 105, 105, 116, 116, 123, 123, 134, 134, 147, 147, 155, 155, 166, 166, 173, 173, 187, 187, 196, 196, 204, 204, 207, 207, 220, 220, 230, 230, 242, 242, 245, 245, 253, 253, 264, 264, 266, 266, 274, 274, 290, 290, 299, 299, 319, 319, 329, 329, 333, 333, 354, 354, 369, 369, 384, 384, 390, 390, 401, 401, 404, 404, 415, 415, 424, 424, 431, 431, 431, 431, 450, 450, 453, 453, 474, 474, 484, 484, 520, 520, 524, 524, 536, 536, 564, 564, 579, 579, 600, 600, 625, 625, 636, 636, 670, 670, 703, 703, 721, 721, 756, 756, 781, 781, 818, 818], "q = (0, 0, 1/2)": [63, 70, 74, 74, 84, 84, 94, 99, 102, 104, 116, 123, 127, 130, 139, 139, 141, 150, 157, 159, 162, 163, 169, 173, 181, 187, 191, 192, 193, 199, 203, 209, 211, 219, 222, 228, 232, 233, 240, 246, 251, 252, 264, 265, 279, 283, 289, 290, 290, 294, 305, 306, 313, 315, 317, 323, 328, 331, 337, 339, 353, 359, 372, 372, 381, 384, 385, 389, 392, 402, 409, 413, 413, 415, 428, 429, 436, 437, 447, 448, 460, 461, 479, 481, 491, 495, 502, 503, 540, 543, 566, 568, 572, 572, 597, 597, 604, 604, 614, 620, 654, 656, 663, 672, 712, 713, 728, 735, 746, 751, 786, 791, 818, 819], "q = (0, 1/2, 1/2)": [64, 64, 74, 74, 86, 86, 94, 94, 103, 103, 125, 125, 131, 131, 137, 137, 143, 143, 156, 156, 164, 164, 172, 172, 185, 185, 190, 190, 195, 195, 207, 207, 214, 214, 225, 225, 234, 234, 244, 244, 250, 250, 268, 268, 279, 279, 286, 286, 297, 297, 304, 304, 314, 314, 320, 320, 330, 330, 337, 337, 357, 357, 370, 370, 384, 384, 386, 386, 399, 399, 411, 411, 413, 413, 428, 428, 441, 441, 443, 443, 461, 461, 481, 481, 493, 493, 502, 502, 541, 541, 567, 567, 572, 572, 597, 597, 604, 604, 617, 617, 655, 655, 667, 667, 713, 713, 731, 731, 749, 749, 789, 789, 819, 819]}, "dispersion_cm-1": {"(ζ, 0, 0)": {"ζ = 0": [0, 0, 0, 41, 43, 64, 72, 83, 95, 96, 99, 101, 106, 109, 118, 119, 126, "…", 775, 789, 796, 819, 860], "ζ = 1/4*": [49, 55, 62, 69, 71, 75, 88, 95, 99, 100, 104, 108, 114, 121, 128, "…", 763, 785, 788, 814, 824], "ζ = 1/2": [55, 64, 74, 75, 82, 82, 93, 98, 100, 103, 113, 123, 127, 135, 137, "…", 739, 753, 780, 784, 810, 810]}, "(0, ζ, 0)": {"ζ = 0": [0, 0, 0, 41, 43, 64, 71, 81, 95, 95, 100, 101, 106, 110, 116, 120, 123, "…", 775, 795, 795, 855, 860], "ζ = 1/4*": [14, 15, 31, 37, 39, 65, 70, 77, 95, 95, 98, 98, 108, 111, 114, "…", 775, 795, 795, 857, 860], "ζ = 1/2": [27, 27, 29, 29, 58, 58, 68, 68, 95, 95, 97, 97, 111, 111, 116, 116, 122, 122, 140, 140, 146, 146, 156, 156, 175, 175, 185, 185, 193, 193, "…", 695, 695, 753, 753, 775, 775, 795, 795, 860, 860]}, "(0, 0, ζ)": {"ζ = 0": [0, 0, 0, 41, 43, 64, 72, 83, 95, 95, 99, 102, 106, 109, 119, 120, 123, "…", 775, 789, 801, 819, 860], "ζ = 1/4*": [50, 59, 67, 70, 71, 75, 86, 96, 99, 100, 104, 108, 113, 118, 128, "…", 763, 790, 797, 818, 827], "ζ = 1/2": [63, 70, 74, 74, 84, 84, 94, 99, 102, 104, 116, 123, 127, 130, 139, "…", 751, 786, 791, 818, 819]}}, "density_of_states": {"bin_width_cm-1": 50, "percent_of_modes": [0, 7, 9, 9, 9, 9, 8, 8, 10, 6, 4, 5, 4, 2, 4, 3, 2, 0]}, "mean_frequency_cm-1": 363, "mean_frequency_by_element_cm-1": {"K": 109, "Mo": 244, "O": 428}, "debye_temperature_of_the_mean_frequency_K": 696, "widest_gap_cm-1": 0, "zero_point_energy_meV_per_atom": 67.5, "vibrational_free_energy_meV_per_atom": {"50 K": 67, "100 K": 66, "200 K": 57, "298 K": 41, "600 K": -44, "1000 K": -213}, "vibrational_entropy_J_per_K_mol_atoms": {"50 K": 1.2, "100 K": 4.6, "200 K": 12.4, "298 K": 19.2, "600 K": 34.1, "1000 K": 46.2}, "isochoric_heat_capacity_J_per_K_mol_atoms": {"50 K": 2.7, "100 K": 7.6, "200 K": 15.0, "298 K": 19.0, "600 K": 23.1, "1000 K": 24.2}, "isochoric_specific_heat_at_298_K_J_per_g_K": 0.495, "mean_on_site_force_constant_N_per_m": {"K": 31, "Mo": 468, "O": 207}, "rms_displacement_along_one_axis_at_298_K_Å": {"K": 0.147, "Mo": 0.066, "O": 0.085}, "rms_displacement_along_one_axis_at_0_K_Å": {"K": 0.067, "Mo": 0.033, "O": 0.057}, "rms_displacement_by_axis_at_298_K_Å": {"K": {"a": 0.161, "b": 0.103, "c": 0.152}, "Mo": {"a": 0.067, "b": 0.067, "c": 0.068}, "O": {"a": 0.086, "b": 0.084, "c": 0.086}}}, "structure": {"cell": {"a": 5.576, "b": 16.884, "c": 5.611, "beta": 107.46}, "sites": [["K", "2a", 0.1301, 0, 0.3578], ["Mo", "2a", 0.014, 0.7497, 0.4846], ["Mo", "2a", 0.2262, 0.3818, 0.2715], ["Mo", "2a", 0.2422, 0.6055, 0.2632], ["Mo", "2a", 0.3752, 0.18, 0.1215], ["Mo", "2a", 0.3959, 0.8216, 0.1076], ["O", "2a", 0.0001, 0.3588, 0.4915], ["O", "2a", 0.0179, 0.6407, 0.4837], ["O", "2a", 0.0694, 0.1189, 0.9936], ["O", "2a", 0.0701, 0.878, 0.9923], ["O", "2a", 0.2036, 0.5, 0.2923], ["O", "2a", 0.2159, 0.2596, 0.2846], ["O", "2a", 0.2346, 0.741, 0.2643], ["O", "2a", 0.2991, 0.2514, 0.8105], ["O", "2a", 0.3159, 0.7499, 0.7991], ["O", "2a", 0.4298, 0.6105, 0.0523], ["O", "2a", 0.4481, 0.3885, 0.0577], ["O", "2a", 0.4889, 0.3781, 0.5715], ["O", "2a", 0.4967, 0.6184, 0.5549]], "relaxed_in": "r²SCAN+U (U = 2.7 eV on Mo)", "starting_structure": "a measured one from the Crystallography Open Database"}, "ground_state": {"method": "r²SCAN+U", "program": "dft", "energy_above_hull_meV_per_atom": 49, "magnetic_order": "ferromagnetic"}, "notes_on_the_results": {"notes": ["The optical frequencies at Γ are without the shift of the longitudinal modes, which takes none above the highest.", "The zone's boundary is listed only where a wave doubles the cell. The softest mode there has 67% of its kinetic energy on Mo and 28% on O.", "The spectrum has no gap wider than 6 cm⁻¹.", "The forces are those of its calculated ferromagnetic order at 0 K.", "Its d or f orbitals are ordered, and how its modes split depends on which of their states the search found.", "The remaining notes are on the crystal's structure and ground state.", "The crystal's relaxation began in space group Cmcm with 38 atoms in the primitive cell, and didn't keep that symmetry.", "The gap depends on the magnetic order: on the k-points of the final runs in r²SCAN+U, an order with opposed spins at +18.0 meV per magnetic atom has a gap about 0.5 eV wider than the given order's.", "A U works against bonds between atoms of Mo or W, and favours moments in their place. In this crystal, atoms of Mo or W have moments, and their polyhedra share edges or faces. Not all such neighbours really bond. But if these do, their moments, their couplings and the gap may be false, and a form with shorter bonds may be more stable. An oxide may also seem much more stable than it is: of 36 with such moments, the U lowered the energy above the hull in 28, and by over 100 meV per atom in 11."]}, "run_times": {"this_property": ["r²SCAN+U single point, 196 runs (spin-polarised): from 3.6 min (76 atoms, 64 k-points) to 29 min (152 atoms, 32 k-points) on 16 vCPUs, summing to 32 h.", "r²SCAN+U single point, 318 runs (152 atoms, 32 k-points, spin-polarised): 4.9 to 24 min each on 32 vCPUs, summing to 62 h.", "PBEsol+U single point, 8 runs (spin-polarised): from 34 s (76 atoms, 12 k-points) to 4.2 min (76 atoms, 64 k-points) on 16 vCPUs, summing to 12 min.", "PBEsol+U search for the lowest filling of the orbitals (76 atoms, 6 k-points, spin-polarised, light settings): 11 min on 16 vCPUs (Intel Xeon).", "PBEsol+U relaxation (76 atoms, 20 k-points, spin-polarised, 9 steps): 6.4 min on 16 vCPUs (Intel Xeon).", "PBEsol+U single point with band energies, 2 runs (38 atoms, 96 k-points, spin-polarised): 1.8 min (bands at 27 k-points) and 3.3 min (bands at 114 k-points) on 16 vCPUs (Intel Xeon).", "PBEsol+U DFPT permittivity and Born charges with their ground state (38 atoms, 96 k-points, further k-points of its own for the field's response, spin-polarised): 40 min on 16 vCPUs (Intel Xeon).", "phonopy, phonon spectrum and thermal properties from given force constants (38 atoms): 11 s on 4 vCPUs (AMD EPYC).", "phonopy, phonon density of states from given force constants (38 atoms): 3 s on 4 vCPUs (Intel Xeon).", "phonopy, phonon dispersion from given force constants (38 atoms): 2 s on 4 vCPUs (Intel Xeon).", "Together these used 2512 vCPU-hours."]}}